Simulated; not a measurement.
{"formula": "Y5AgSe8", "space_group": "F-43m", "property": "second-order optical susceptibility", "method": {"name": "r²SCAN perturbation theory to third order, for the electrons at low frequency with the ions held, on the structure from r²SCAN+rVV10", "program": "The DFT code, with our own scripts for the figures over directions", "known_error": "In our tests on 17 crystals with gaps over 1.5 eV in r²SCAN, a main entry was typically 15% from the one measured with infrared light and at worst 3 times it, in NaNO₂, and small entries were far rougher."}, "notes": ["The response has local fields but no excitons, and keeps r²SCAN's own gap, which is about 2.0 eV on its k-mesh, though a mesh can miss the band edges.", "d is half of χ⁽²⁾, in Voigt's notation with x, y and z along a, b and c. Symmetry, and Kleinman's at low frequency, gives the entries that aren't listed, and all change sign in the inverted crystal.", "A powder's d is Kurtz and Perry's root mean square over orientations, which ignores phase matching. The largest d is a size, without its sign.", "Miller's ratio is the powder's d over the cube of the mean linear susceptibility.", "A direction in square brackets is a lattice vector's.", "The remaining notes are on the crystal's structure and ground state.", "r²SCAN+rVV10 puts Cu's and Ag's filled d levels too high, so such a compound's gap is typically 0.6 to 1.1 eV too narrow, and can close."], "structure": {"cell": {"a": 11.756}, "sites": [["Ag", "4a", 0, 0, 0], ["Y", "4c", 0.25, 0.25, 0.25], ["Y", "16e", 0.6296, 0.6296, 0.6296], ["Se", "16e", 0.3836, 0.3836, 0.3836], ["Se", "16e", 0.8691, 0.8691, 0.8691]], "relaxed_in": "r²SCAN+rVV10", "starting_structure": "a calculated one from the Alexandria database"}, "values": {"powder_d_pm_per_V": 7.63, "largest_d_with_pump_and_harmonic_polarised_alike_pm_per_V": 10.4, "light_polarised_for_that_d": "along [111]", "d_pm_per_V": {"d14": 9.03}, "refractive_index": 2.458, "miller_ratio_pm_per_V": 0.06}, "ground_state": {"method": "r²SCAN+rVV10", "program": "dft", "energy_above_hull_meV_per_atom": 64, "magnetic_order": "none"}, "notes_on_the_results": {"notes": ["The remaining notes are on the crystal's structure and ground state.", "Another structure of this formula, one built by analogy in space group I-4, lies 25 meV per atom below the crystal."]}, "run_times": {"this_property": ["r²SCAN DFPT Raman tensors and χ⁽²⁾ with their ground state (14 atoms, 3×3×3 k-mesh, further k-points of its own for the field's response): 3.3 min on 16 vCPUs (Intel Xeon)."]}}